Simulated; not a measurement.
{"property": "binding energies and charge levels of a defect pair", "host": "β-Ga₂O₃", "formula": "Ga2O3", "space_group": "C2/m", "defect": "F on a site of O next to Li on a site of Ga", "symbol": "F_O–Li_Ga", "method": "The defects' values and the gaps are calculated by DFT, and not measured. The main ones are the hybrid HSE06's, with PBE0's and r²SCAN's beside them where those were obtained. The program is the DFT code (and for some runs version 0.2.0), a plane-wave PAW code, at 420 eV, with one mean-value k-point in each supercell. In every functional the cell is held at r²SCAN's lattice, and the host's sites and the distances between them are r²SCAN's. At each charge r²SCAN relaxed many starts in the small cell (sites, bonds made or broken, spins and random moves), and the best of those in the main cell. HSE06 then relaxed the best few at the charges that might be stable, with further starts where a carrier might settle on one atom. PBE0, whose gap is wider, relaxed HSE06's lowest states again. Charged cells have Kumagai and Oba's correction (Phys. Rev. B 89, 195205), by our own code, with the static permittivity. Band edges are the perfect crystal's in the same functional, a hybrid's from a coarse mesh plus r²SCAN's change to a fine one, and they aren't shifted to the measured gap. As a check of the size, r²SCAN's lowest structures were relaxed again in the large cell. There is no spin–orbit coupling, dispersion term or vibrational energy. Each run's spin is collinear and fixed. Open shells with no net spin were tried only on dangling bonds in a covalent crystal, or where some moments had turned over by themselves. Holes on separate anions were mostly tried only with parallel spins, so their net spin is undecided.", "known_error": "Against 60 measured levels of pairs, most of them in Si and none a deep one in an oxide, this method's HSE06 missed by 0.09 eV on average and by at most 0.42, so close levels or spins may be in the wrong order, and 14 of the 60 came out metastable or at or beyond a band's edge. Against 18 measured binding energies HSE06 missed by 0.21 eV on average and by at most 0.74, nearly always binding too strongly. Other functionals' values weren't checked against measurements. Levels in wide-gap oxides and nitrides are probably less sure, since they move with the share of exact exchange. The large cell moved about 95% of r²SCAN's levels and bindings by 0.09 eV or less, though it tends to move a layered host's further. Searching 61 defects again, with three times the random moves, found a lower state in HSE06 for 5 of them, by 0.2 to 0.5 eV, and at 7 of 183 stable charges.", "definitions": "The two parts are nearest neighbours of their kinds of site, and an interstitial lies beside its partner or on an atom beside it. A binding energy is the separate parts' energy less the pair's, so it's positive where they attract. At a fixed charge the parts share it in the cheapest way that their counted states allow, which may leave a hole (h⁺) or an electron (e⁻) to the crystal. At a given Fermi level each has its own stable charge, and electrons come and go at that level. A neutral defect is the lowest of its neutral state and its charged ones with their carriers given to the crystal, at the band's edge or self-trapped. Each charge has the lowest sites, shape and spin that were found for it, so a level may join states on unlike sites. Levels are thermodynamic. Stable charges, structures and unlabelled values are HSE06's. A level at or just beyond an edge is of a localised state, and may lie inside the real gap, above all where HSE06's is too narrow. Another functional's values are for the same charges, from its own valence band, and may lie outside its own gap. They're left out where no such state was obtained in it, or its lowest isn't counted. A state isn't counted if a carrier has over 30% of its weight spread on the far half of the atoms, so shallow, hydrogen-like levels are missing, and such a donor or acceptor shows as charged across the gap. Nor is one in which the host breaks down at an extreme charge, by joining its anions with more holes than the parts bring or by further atoms leaving their sites, though most that have a milder charge's shape do count, as do most pairs with v_O at +2. Such states weren't searched in full. A state's energy is its cell's less the perfect cell's, with its electrons exchanged at the valence band's top and no reservoir for its atoms. Its nearest atoms are in Å from its middle. An atom's moment is the spin in its share of the cell, which can be a neighbour's dangling bond's. A small v is a vacancy.", "notes_with_values_in_HSE06_unless_they_name_another_method": ["Some of these results are doubtful; see the notes after them."], "band_gap_eV": {"HSE06": 4.18, "PBE0": 4.9, "r2SCAN": 3.03}, "binding_energies": {"at_fixed_charge": [{"reaction": "F_O(+1) + Li_Ga(+1) → F_O–Li_Ga(+2)", "binding_eV": {"HSE06": 0.33, "PBE0": 0.33, "r2SCAN": 0.35, "r2SCAN_in_the_large_cell": 0.34}}, {"reaction": "F_O(+1) + Li_Ga(0) → F_O–Li_Ga(+1)", "binding_eV": {"HSE06": 1.08, "PBE0": 1.08, "r2SCAN": 1.1, "r2SCAN_in_the_large_cell": 1.12}}, {"reaction": "F_O(+1) + Li_Ga(-1) → F_O–Li_Ga(0)", "binding_eV": {"HSE06": 1.37, "PBE0": 1.37, "r2SCAN": 1.39, "r2SCAN_in_the_large_cell": 1.39}}, {"reaction": "F_O(+1) + Li_Ga(-2) → F_O–Li_Ga(-1)", "binding_eV": {"HSE06": 1.65, "PBE0": 1.64, "r2SCAN": 1.63, "r2SCAN_in_the_large_cell": 1.62}}], "by_fermi_level_in_HSE06": [{"fermi_level": "the host's own trapped hole's", "reaction": "F_O(+1) + Li_Ga(+1) → F_O–Li_Ga(+2)", "doubt": "Undecided, since in HSE06 it would move by -0.8 eV with the rearranged states that aren't counted.", "binding_eV": {"HSE06": 0.33}}, {"fermi_level": "mid-gap", "reaction": "F_O(+1) + Li_Ga(-2) → F_O–Li_Ga(-1)", "binding_eV": {"HSE06": 1.65}}, {"fermi_level": "the conduction band's bottom", "reaction": "F_O(+1) + Li_Ga(-2) → F_O–Li_Ga(-1)", "binding_eV": {"HSE06": 1.65}}], "between_neutral_defects_in_HSE06": {"binding_eV": {"HSE06": 4.22}, "with_their_carriers_in_the_crystal": ["F_O(+1)"]}, "further_apart_in_r2SCAN": {"charge": -1, "about": "Some pairings beyond nearest neighbours, on the nearest pair's kinds of site, each relaxed once at its spin, with no search. A negative energy means that it's bound more strongly.", "pairings": [{"sites_apart_Å": 3.3, "energy_above_the_nearest_pair_eV": {"r2SCAN": 1.06}}, {"sites_apart_Å": 3.3, "energy_above_the_nearest_pair_eV": {"r2SCAN": 1.17}}, {"sites_apart_Å": 3.55, "energy_above_the_nearest_pair_eV": {"r2SCAN": 1.09}}, {"sites_apart_Å": 4.29, "energy_above_the_nearest_pair_eV": {"r2SCAN": 0.96}}, {"sites_apart_Å": 4.49, "energy_above_the_nearest_pair_eV": {"r2SCAN": 1.11}}]}}, "stable_charges_in_HSE06": [2, 1, 0, -1], "charge_transition_levels": [{"transition": "(+2/+1)", "above_valence_band_eV": {"HSE06": 0.29, "PBE0": 0.69, "r2SCAN": -0.51, "r2SCAN_in_the_large_cell": -0.51}, "below_conduction_band_in_HSE06_eV": 3.89}, {"transition": "(+1/0)", "above_valence_band_eV": {"HSE06": 1.05, "PBE0": 1.44, "r2SCAN": 0.32, "r2SCAN_in_the_large_cell": 0.35}, "below_conduction_band_in_HSE06_eV": 3.13}, {"transition": "(0/-1)", "above_valence_band_eV": {"HSE06": 1.34, "PBE0": 1.73, "r2SCAN": 0.6, "r2SCAN_in_the_large_cell": 0.61}, "below_conduction_band_in_HSE06_eV": 2.84}], "parts_alone": {"F_O": {"stable_charges_in_HSE06": [1], "charge_transition_levels": []}, "Li_Ga": {"stable_charges_in_HSE06": [1, 0, -1, -2], "charge_transition_levels": [{"transition": "(+1/0)", "above_valence_band_eV": {"HSE06": 1.05, "PBE0": 1.44, "r2SCAN": 0.24, "r2SCAN_in_the_large_cell": 0.26}, "below_conduction_band_in_HSE06_eV": 3.13}, {"transition": "(0/-1)", "above_valence_band_eV": {"HSE06": 1.34, "PBE0": 1.73, "r2SCAN": 0.61, "r2SCAN_in_the_large_cell": 0.62}, "below_conduction_band_in_HSE06_eV": 2.84}, {"transition": "(-1/-2)", "above_valence_band_eV": {"HSE06": 1.61, "PBE0": 2.0, "r2SCAN": 0.84, "r2SCAN_in_the_large_cell": 0.84}, "below_conduction_band_in_HSE06_eV": 2.57}]}}, "states": [{"method": "HSE06", "charge": 2, "stable_for_fermi_levels_eV": [0.0, 0.29], "net_spin_μB": 3, "structure": "One F lies on a 4-fold site of O, with 1 Li at 1.79 Å, 3 Ga at 2.10 to 2.17 Å and 3 O at 2.56 to 2.61 Å. One Li lies on a 4-fold site of Ga, with 1 F at 1.79 Å and 3 O at 1.89 Å. Those two atoms are 1.79 Å apart. Its largest moments, in μB, are 0.92 on O, 0.82 on O and 0.82 on O.", "energy_eV": {"HSE06": 3337.832}, "of_which_Kumagai_Oba_correction_eV": 0.356, "nearest_atoms": ["F -0.65 0.00 0.61", "Li 0.65 0.00 -0.61", "O 0.34 -0.01 -2.47", "O 1.69 -1.55 -0.28", "O 1.69 1.54 -0.27", "Ga -2.63 0.00 -0.09", "Ga -0.83 -1.58 2.07", "Ga -0.84 1.59 2.08", "O -1.04 0.00 3.14", "O -2.67 -1.47 1.34", "O -2.68 1.48 1.35"], "next_state_found": {"method": "HSE06", "higher_by_eV": {"HSE06": 0.01}, "net_spin_μB": 1, "structure": "One F lies on a 4-fold site of O, with 1 Li at 1.79 Å, 3 Ga at 2.09 to 2.17 Å and 3 O at 2.56 to 2.61 Å. One Li lies on a 4-fold site of Ga, with 1 F at 1.79 Å and 3 O at 1.89 Å. Those two atoms are 1.79 Å apart. Its largest moments, in μB, are 0.92 on O, 0.82 on O and -0.81 on O. With opposed moments it may be a broken-symmetry stand-in, in which case the true spin state and the gaps to other spins may differ."}}, {"method": "HSE06", "charge": 1, "stable_for_fermi_levels_eV": [0.29, 1.05], "net_spin_μB": 2, "structure": "One F lies on a 3-fold site of O, with 1 Li at 1.88 Å, 2 Ga at 2.04 Å and 1 O at 2.58 Å. One Li lies on a 4-fold site of Ga, with 3 O at 1.83 to 1.93 Å and 1 F at 1.88 Å. Those two atoms are 1.88 Å apart. Its largest moments, in μB, are 0.82 on O and 0.82 on O.", "energy_eV": {"HSE06": 3338.123}, "of_which_Kumagai_Oba_correction_eV": 0.036, "nearest_atoms": ["F 0.14 0.00 0.93", "Li -0.14 0.00 -0.93", "O 1.14 0.00 -2.24", "O -1.27 -1.54 -1.26", "O -1.28 1.53 -1.25", "Ga -0.20 -1.58 2.17", "Ga -0.20 1.58 2.18", "O -0.36 0.01 3.46"]}, {"method": "HSE06", "charge": 0, "stable_for_fermi_levels_eV": [1.05, 1.34], "net_spin_μB": 1, "structure": "One F lies on a 3-fold site of O, with 1 Li at 1.94 Å, 2 Ga at 2.02 to 2.03 Å and 1 O at 2.57 Å. One Li lies on a 4-fold site of Ga, with 3 O at 1.82 to 1.95 Å and 1 F at 1.94 Å. Those two atoms are 1.94 Å apart. Its largest moments, in μB, are 0.84 on O.", "energy_eV": {"HSE06": 3339.176}, "of_which_Kumagai_Oba_correction_eV": 0, "nearest_atoms": ["F 0.19 0.04 0.95", "Li -0.19 -0.04 -0.95", "O -1.28 -1.48 -1.14", "O 1.17 0.04 -2.24", "O -1.24 1.57 -1.21", "Ga -0.15 1.61 2.18", "Ga -0.16 -1.55 2.16", "O -0.31 0.04 3.46"]}, {"method": "HSE06", "charge": -1, "stable_for_fermi_levels_eV": [1.34, 4.18], "net_spin_μB": 0, "structure": "One F lies on a 3-fold site of O, with 1 Li at 2.00 Å, 2 Ga at 2.01 Å and 1 O at 2.55 Å. One Li lies on a 4-fold site of Ga, with 3 O at 1.83 to 1.91 Å and 1 F at 2.00 Å. Those two atoms are 2.00 Å apart.", "energy_eV": {"HSE06": 3340.516}, "of_which_Kumagai_Oba_correction_eV": 0.254, "nearest_atoms": ["F 0.23 0.00 0.97", "Li -0.23 0.00 -0.97", "O -1.24 -1.52 -1.13", "O -1.24 1.53 -1.13", "O 1.20 0.01 -2.23", "Ga -0.11 -1.58 2.16", "Ga -0.11 1.59 2.16", "O -0.26 0.00 3.48"], "next_state_found": {"method": "HSE06", "higher_by_eV": {"HSE06": 0.18}, "net_spin_μB": 0, "structure": "One F lies on a 3-fold site of O, with 2 Ga at 1.87 to 2.09 Å and 1 Li at 2.28 Å. One Li lies on a 6-fold site of Ga, with 5 O at 1.95 to 2.26 Å and 1 F at 2.28 Å. Those two atoms are 2.28 Å apart."}}], "search": {"charges_tried": [-3, -2, -1, 0, 1, 2], "r2SCAN_relaxations_in_the_small_cell": 338, "r2SCAN_relaxations_in_the_main_cell": 27, "HSE06_relaxations": 12}, "host_crystal": {"lattice": "relaxed in r²SCAN", "primitive_cell_Å": ["0.0000 3.0389 0.0000", "-1.3883 0.0000 5.6397", "6.1273 -1.5195 0.0024"], "atoms_Å": ["Ga 0.7000 0.0000 1.6630", "Ga 4.0390 1.5195 3.9792", "Ga 3.9246 0.0000 1.0480", "Ga 0.8144 1.5195 4.5941", "O 1.1667 0.0000 3.4363", "O 3.5723 1.5195 2.2059", "O 2.0360 0.0000 0.3591", "O 2.7030 1.5195 5.2830", "O 5.0319 0.0000 4.2674", "O -0.2929 1.5195 1.3748"], "static_permittivity_in_r2SCAN_xx_yy_zz": [10.2, 10.4, 12.2], "supercells": {"small": {"atoms": 80, "nearest_image_Å": 9.5}, "main": {"atoms": 170, "nearest_image_Å": 12.6, "matrix": [[-2, -2, -1], [-4, 1, 0], [1, -1, -2]], "k_point": [0.23, -0.188, -0.083]}, "large": {"atoms": 340, "nearest_image_Å": 16.3}}}, "notes_on_the_results": {"notes_with_values_in_HSE06_unless_they_name_another_method": ["F_O–Li_Ga(+2) has another spin within 0.1 eV, so its spin is undecided.", "Li_Ga(+1) has another spin within 0.1 eV, so its spin is undecided.", "Li_Ga(+2) has a state in which atoms of the host have joined or left their sites to take the further holes, which isn't counted. It would lie under the less positive charges for a Fermi level below 1.05 eV.", "In HSE06 the host traps a hole by itself, 0.24 eV from the band's edge, so a further one that a defect holds no more than 0.05 eV deeper isn't counted."]}, "run_times": ["search of many r²SCAN relaxations, four at a time, in the small cell, 10 runs (80 atoms): 890 to 1,615 s each on 16 vCPUs (AMD EPYC, Intel Xeon).", "r²SCAN relaxation, in the main cell, 33 runs: 52 to 408 s each on 8 vCPUs (AMD EPYC).", "HSE06 band edges, in the primitive cell (10 atoms): 16 s on 32 vCPUs (AMD EPYC).", "r²SCAN band edges, in the primitive cell, 2 runs (10 atoms): 4 to 44 s each on 32 vCPUs (AMD EPYC).", "HSE06 relaxation, in the main cell, 13 runs: 6 to 40 s each on one H100.", "r²SCAN relaxation, in the large cell: 58 s on 32 vCPUs (AMD EPYC).", "r²SCAN relaxation, in the large cell, 4 runs: 6 to 12 s each on one H100.", "PBE0 relaxation, in the main cell, 5 runs: 6 to 11 s each on one H100.", "PBE0 band edges, in the primitive cell (10 atoms): 13 s on 32 vCPUs (AMD EPYC)."]}